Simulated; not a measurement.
{"formula": "FeSi4P4", "space_group": "P1", "property": "point defect", "of": {"defect": "As on P's site", "site": ["P", "1a", 0.6341, 0.3998, 0.1177]}, "method": {"name": "r²SCAN supercell at one k-point, searched from several starting structures in PBEsol, corrected for its size, and set against HSE06's band edges", "program": "VASP 6.6.1, with our DFT code for the band edges and the permittivity, and pydefect 0.10.1 for the correction"}, "notes": ["An electron that might trap itself beside it wasn't sought. Only the nearest neighbours are listed, so longer bonds may be left out. HSE06 may make the gap of a non-magnetic compound of Fe far too wide, as it does pyrite's by over 1 eV, so levels may lie nearer one edge or both than is given. The edges' error also passes into the formation energies of charged states, and of those with a shallow or localised carrier.", "The remaining notes are on the crystal's structure and ground state.", "The gap in r²SCAN is typically 20 to 30% too narrow, by our tests."], "values": {"host_band_gap_eV": 1.87, "stable_charges": [0], "transition_levels": [], "formation_energy_with_fermi_level_at_valence_band_top_eV": {"0": 0.25}, "formation_energy_with_fermi_level_in_mid_gap_eV": 0.25, "growth_for_these_energies": {"favours_the_defect": "most", "chemical_potentials_from_elements_at_0_K_eV": {"As": -0.14, "P": -0.33}, "in_equilibrium_with": ["solid FeP₂ from the Materials Project", "solid FeSi₂ from the Materials Project", "solid SiAs (structure by analogy)"]}}, "structure": {"cell": {"a": 4.873, "b": 5.545, "c": 6.06, "alpha": 85.34, "beta": 68.37, "gamma": 70.39}, "sites": [["Fe", "1a", 0, 0, 0], ["Si", "1a", 0.2385, 0.3382, 0.431], ["Si", "1a", 0.3458, 0.5999, 0.8853], ["Si", "1a", 0.681, 0.7771, 0.2165], ["Si", "1a", 0.8473, 0.9715, 0.6973], ["P", "1a", 0.1568, 0.0112, 0.3092], ["P", "1a", 0.3296, 0.2194, 0.7686], ["P", "1a", 0.6341, 0.3998, 0.1177], ["P", "1a", 0.7637, 0.6423, 0.5646]], "relaxed_in": "r²SCAN", "starting_structure": "a calculated one from the Materials Project"}, "ground_state": {"method": "r²SCAN", "program": "our DFT code", "energy_above_hull_meV_per_atom": 0, "magnetic_order": "none"}, "notes_on_the_results": {"notes": ["Charges from +2 to −2 were calculated, in a supercell of 63 atoms whose images lie 9.5 Å apart. There, at one mean-value k-point, away from Γ, VASP relaxed 17 defect structures with PBEsol, and then, with r²SCAN, the best at each charge that the defect held. A relaxation stops, often at its first step in the second functional, once it is predicted to gain under 4 meV more in the first or 8 meV in the second, and that gain is counted. One that runs out of steps may have up to 50 meV left. The size correction (after Kumagai and Oba) uses a static permittivity of 16.7 to 20.0 by axis. Of three sites it is on the one that is lowest at a charge of 0, by 0.09 and 0.12 eV in PBEsol. Its other charges were started only there, and on another site its levels may differ. Of the four sites that P has, only three were calculated.", "Aligned by the mean electrostatic potential, HSE06's valence-band top lies 0.57 eV below r²SCAN's, and its conduction-band bottom 0.01 eV above r²SCAN's, whose gap is 1.29 eV with the supercell's settings. Unless it is said below, a deep level stays put while those edges move, so its depth changes by that edge's shift.", "The defect is neutral at every Fermi level, with no level in the gap.", "At a charge of 0, it has 3 Si at 2.34 to 2.40 Å and 1 Fe at 2.38 Å, where P had 3 Si at 2.25 to 2.33 Å and 1 Fe at 2.30 Å."], "on_the_method": {"known_error": "This sort of defect wasn't checked systematically, but donors' levels deeper than 0.1 eV were 0.4 eV from measured ones on average, and anion vacancies' 0.6 eV; formation energies were 0.5 eV off for Schottky and Frenkel pairs, nearly all in halides, and a like calculation of neutral oxygen vacancies was 0.8 eV off."}}, "run_times": {"this_property": ["Our DFT code, r²SCAN single point (9 atoms, 75 k-points): 10 s on 4 vCPUs (Intel Xeon 6975P-C).", "Our DFT code, HSE06 single point with band energies (9 atoms, 120 k-points, bands at 8 k-points): 3.6 min on 16 vCPUs (AMD EPYC).", "Our DFT code, r²SCAN single point with band energies (9 atoms, 150 k-points, bands at 4 k-points): 14 s on 4 vCPUs (Intel Xeon 6975P-C).", "Our DFT code, r²SCAN DFPT Γ-point phonons, permittivity and Born charges with their ground state (9 atoms, 120 k-points, further k-points of its own for the field's response): 60 s on 16 vCPUs (AMD EPYC).", "pydefect, finite-size charge corrections, 12 runs: 1 to 3 s each on 4 vCPUs, summing to 20 s.", "Its runs, timed or not, include those on the perfect crystal, and any on an element, but not those behind its hull of competing phases."]}}